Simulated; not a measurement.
{"formula": "Ba2PbSbAs", "space_group": "P2_1/m", "property": "relaxed structure and formation energy", "method": {"name": "r²SCAN+rVV10", "program": "dft"}, "notes": ["A learned potential took the relaxation's first steps, and DFT finished it. No distortion of lower symmetry was looked for, except any that an order of spins or orbitals brings, so the crystal may be unstable against one.", "The hull is built from a list of measured and predicted phases of these elements, in the same method. Most of those were relaxed by a learned potential and then loosely by DFT, which in a few left the potential's cell as it was.", "Without spin–orbit coupling, which lowers free atoms of Tl, Pb, Bi and Po, the cohesive energy is too high.", "A label such as Ba1 counts that element's sites, in the structure's order.", "The formation energy is relative to bcc Ba, fcc Pb, rhombohedral Sb and grey As.", "Our list of phases has no other structure of this formula, so none was compared.", "Without spin–orbit coupling, the gap in r²SCAN+rVV10 of a compound of Pb, Bi or Po can be far wider than the real one, as it is in PbTe and Bi₂Te₃."], "caution": "Some of these results are doubtful; see the notes after them.", "structure": {"cell": {"a": 7.388, "b": 4.708, "c": 11.663, "beta": 106.28}, "sites": [["Ba", "2e", 0.1755, 0.25, 0.3787], ["Ba", "2e", 0.7745, 0.25, 0.0214], ["Pb", "2e", 0.335, 0.25, 0.7726], ["Sb", "2e", 0.682, 0.25, 0.3867], ["As", "2e", 0.9783, 0.25, 0.8209]], "relaxed_in": "r²SCAN+rVV10", "before_relaxation": {"source": "a calculated one from the Alexandria database", "space_group": "P2_1/m", "cell": {"a": 7.499, "b": 4.786, "c": 11.79, "beta": 106.32}, "sites": [["Ba", "2e", 0.1709, 0.25, 0.3781], ["Ba", "2e", 0.7764, 0.25, 0.0213], ["Pb", "2e", 0.3354, 0.25, 0.7708], ["Sb", "2e", 0.6782, 0.25, 0.3877], ["As", "2e", 0.9805, 0.25, 0.8211]]}}, "values": {"formation_energy_eV_per_atom": -0.966, "energy_above_hull_meV_per_atom": 70, "cohesive_energy_eV_per_atom": 3.65, "band_gap_eV": 0.07, "gap_is_direct": false, "least_direct_gap_eV": 0.44, "density_g_per_cm3": 5.79, "volume_Å3_per_atom": 38.94, "magnetic_order": "none", "formation_energy_with_spin_orbit_eV_per_atom": -0.963, "band_gap_with_spin_orbit_eV": 0.0, "states_at_fermi_level_with_spin_orbit_per_eV_per_atom": null, "dimensions_of_bonding": 3, "is_polar": false, "nearest_neighbours_Å": {"Pb–As": 2.84, "Pb–Sb": 2.98, "Ba–As": 3.12}, "neighbours": {"Ba1": "2 As at 3.28 Å and 4 Sb (2 at 3.54, 1 at 3.67 and 1 at 3.72 Å)", "Ba2": "3 As (1 at 3.12 and 2 at 3.22 Å) and 3 Pb (2 at 3.61 and 1 at 3.70 Å)", "Pb": "1 As at 2.84 Å, 2 Sb at 2.98 Å and 3 Ba (2 at 3.61 and 1 at 3.70 Å)", "Sb": "2 Pb at 2.98 Å (104° apart) and 4 Ba (2 at 3.54, 1 at 3.67 and 1 at 3.72 Å)", "As": "1 Pb at 2.84 Å and 5 Ba (1 at 3.12, 2 at 3.22 and 2 at 3.28 Å) [AsPbBa₅ octahedron, angles 73 to 113°]"}, "lowest_mixture_of_other_formulas": [{"formula": "Ba5Sb4", "space_group": "Cmce", "share_of_atoms": 0.45, "formation_energy_eV_per_atom": -1.316, "structure_is_from": "the Materials Project"}, {"formula": "BaPb2As2", "space_group": "R-3m", "share_of_atoms": 0.312, "formation_energy_eV_per_atom": -0.701, "structure_is_from": "Alexandria"}, {"formula": "Ba2PbAs2", "space_group": "Cmc2_1", "share_of_atoms": 0.188, "formation_energy_eV_per_atom": -1.064, "structure_is_by_analogy": true}, {"formula": "BaPb3", "space_group": "R-3m", "share_of_atoms": 0.05, "formation_energy_eV_per_atom": -0.501, "structure_is_from": "the Materials Project"}], "energy_above_that_mixture_meV_per_atom": 70}, "notes_on_the_results": {"notes": ["The values with spin–orbit coupling rest on a further run, with no atom moved. All the others leave it out. Its states at the Fermi level have no value with spin–orbit coupling, since the mesh of k-points doesn't resolve so few.", "With a gap as narrow as this crystal's, r²SCAN+rVV10 can put the wrong valley lowest, as it does in Ge.", "Through its 2 As, Ba1 shares an edge with 1 Ba, and corners with 6 Ba (Ba–As–Ba 92 to 163°). Through its 3 As, Ba2 shares edges with 3 Ba, and corners with 6 Ba (Ba–As–Ba 94 to 163°). That count leaves out Pb and Sb.", "No moments survive from a start with parallel spins.", "The band gap is indirect, from the zone-boundary point k = (0, 0, 0.5) to the zone-boundary point k = (0.5, 0, 0). The least direct gap lies at the zone-boundary point k = (0.5, 0, 0). Here k is in the reciprocal axes of the conventional cell.", "With spin–orbit coupling any gap is at most 0.02 eV."], "on_the_method": {"known_error": "On compounds with a large volume per atom in our tests, it missed measured formation enthalpies by 0.06 eV per atom and volumes by 1.7% on average. Its competing phases and elements may have used any of our builds. Put on one zero, their energies agreed within 0.13 meV per atom in nine of ten, but about one magnetic run in fifty ended in another state."}}, "run_times": {"relaxation_and_ground_state": ["The learned potential PET-MAD, first guess at the structure, which DFT may not use (10 atoms): 17 s on 4 vCPUs (AMD EPYC).", "r²SCAN+rVV10 single point, 2 runs (10 atoms): 21 s (36 k-points) and 30 s (24 k-points, spin-polarised) on 4 vCPUs (Intel Xeon).", "r²SCAN+rVV10 relaxation, 2 runs (10 atoms): 15 s (100 k-points, 2 steps) and 17 s (50 k-points, 7 steps) on 16 vCPUs (Intel Xeon).", "r²SCAN+rVV10 single point with band energies (10 atoms, 60 k-points, bands at 93 k-points): 13 s on 16 vCPUs (Intel Xeon).", "r²SCAN+rVV10 single point with band energies (10 atoms, 60 k-points, bands at 10 k-points): 29 s on 4 vCPUs (Intel Xeon).", "r²SCAN+rVV10+SOC single point with band energies (10 atoms, 36 k-points, bands at 13 k-points): 21 s on 16 vCPUs (Intel Xeon).", "r²SCAN+rVV10+SOC single point with density of states (10 atoms, 50 k-points, 400-point k-mesh for the density of states): 63 s on 16 vCPUs (Intel Xeon).", "Together these used 41 vCPU-minutes."]}}